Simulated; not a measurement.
{"formula": "VOF3", "space_group": "P2_1/c", "property": "surface energy and band edges", "of": {"face": "(1 0 0)", "termination": "F, with O at 0.59 Å beneath it as cut"}, "method": {"name": "r²SCAN+rVV10 on a slab, with HSE06 for the band edges that are marked so", "program": "dft", "known_error": "In our tests on ten faces, ionisation energies were on average 0.4 eV off in HSE06 and 0.8 in r²SCAN, and up to 1.1 and 1.7 too low (MgO), and seven faces' affinities 0.3 and 0.4 eV off on average, and up to 0.9 and 1.2; the surface energy is untested."}, "notes": ["Layers, chains or molecules can stay where the learned potential left them, with forces under the limit, so the outer atoms' moves are unsure.", "The cut breaks no bond between nearest neighbours.", "The slab is bare and stoichiometric. A learned potential (PET-OMat) chose its cut and starting positions, from which r²SCAN+rVV10 relaxed it, with its middle held. A reconstruction may have been missed.", "The remaining notes are on the crystal's structure and ground state.", "In our tests on thirteen oxides of pentavalent V, the gap in r²SCAN was from 13% narrower than the measured one to 30% wider, and more often wider."], "structure": {"cell": {"a": 5.483, "b": 4.991, "c": 9.255, "beta": 91.19}, "sites": [["V", "4e", 0.1746, 0.0836, 0.3758], ["O", "4e", 0.3029, 0.1664, 0.9406], ["F", "4e", 0.0478, 0.2066, 0.2102], ["F", "4e", 0.1537, 0.6365, 0.0458], ["F", "4e", 0.4105, 0.6105, 0.8146]], "relaxed_in": "r²SCAN+rVV10", "starting_structure": "a measured one from the Crystallography Open Database", "slab": {"atoms": 60, "thickness_A": 16.4, "surface_cell": {"a": 4.99, "b": 9.25, "gamma": 90.0}}}, "values": {"surface_energy_J_per_m2": 0.13, "cleavage_energy_meV_per_A2": 16.1, "ionisation_energy_eV": 10.23, "electron_affinity_eV": 6.45, "ionisation_energy_hse06_eV": 11.24, "electron_affinity_hse06_eV": 5.84, "gap_at_face_eV": 3.79, "tensile_surface_stress_averaged_over_directions_N_per_m": 0.1, "outer_atoms_move_out_from_slab_middle_A": {"F": -0.01}}, "ground_state": {"method": "r²SCAN+rVV10", "program": "dft", "energy_above_hull_meV_per_atom": 0, "magnetic_order": "none"}, "run_times": {"this_property": ["The learned potential PET-OMat, first guess at the structure, which DFT may not use (20 atoms): 13 s on 4 vCPUs (Intel Xeon).", "The learned potential PET-OMat, screening and relaxations of candidate slabs, 4 runs: from 1.8 min (at most 128 atoms, 1 face) to 8.9 min (at most 128 atoms, 14 faces) on 16 vCPUs (Intel Xeon), summing to 18 min.", "r²SCAN+rVV10 relaxation in a fixed cell, 8 runs (cell with vacuum): from 17 s (40 atoms, 8 k-points, 5 steps) to 54 s (100 atoms, 6 k-points, 5 steps) on 16 vCPUs (AMD EPYC), summing to 4.0 min.", "r²SCAN+rVV10 single point, 12 runs: from 8 s (20 atoms, 75 k-points) to 78 s (100 atoms, 12 k-points, cell with vacuum) on 16 vCPUs (AMD EPYC), summing to 4.6 min.", "r²SCAN+rVV10 single point, 3 runs: from 13 s (20 atoms, 60 k-points) to 23 s (40 atoms, 6 k-points, cell with vacuum) on 4 vCPUs (AMD EPYC), summing to 49 s.", "r²SCAN+rVV10 single point with band energies, 4 runs (cell with vacuum): from 33 s (60 atoms, 15 k-points, bands at 18 k-points) to 2.3 min (100 atoms, 12 k-points, bands at 22 k-points) on 16 vCPUs (AMD EPYC), summing to 4.7 min.", "r²SCAN+rVV10 single point with band energies, 2 runs (20 atoms, bands at 1 k-point): 10 s (24 k-points) and 10 s (32 k-points) on 4 vCPUs (AMD EPYC).", "HSE06 single point with band energies (20 atoms, 24 k-points, bands at 5 k-points): 24 s on 16 vCPUs (Intel Xeon).", "HSE06 single point, 4 runs (cell with vacuum): from 4.2 min (40 atoms, 9 k-points) to 16 min (60 atoms, 6 k-points) on 16 vCPUs (AMD EPYC), summing to 30 min.", "Together these used 17 vCPU-hours.", "These runs were for 4 cuts of its faces together."]}}